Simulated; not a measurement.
{"formula": "RbTaOBr2Cl2", "space_group": "C2", "property": "refractive index and optical absorption", "method": {"name": "r²SCAN+rVV10 by independent particles, moved to HSE06's gap, without excitons, local fields, phonons or spin–orbit coupling", "program": "dft", "known_error": "In our tests on 54 crystals with direct gaps over 1.2 eV, it missed the refractive index measured below the gap by 3% on average, while Abbe numbers were about a quarter too high, and absorption near the edge was often only half the measured."}, "notes": ["Local fields would lower the index and the absorption most for light polarised perpendicular to its layers. In our tests on four layered semiconductors, that index less the one within the layers was 0.2 to 0.6 too high, so a large birefringence may be half the real one, and a small one many times too small or of the wrong sign.", "The onsets share the error of HSE06's gap. In our tests on 25 oxides of early transition metals to which it gave 2 to 4 eV, HSE06 missed the measured gap, mostly an edge of absorption, by 0.4 eV on average, and was usually too wide.", "The remaining notes are on the crystal's structure and ground state.", "The gap of a halide in r²SCAN+rVV10 is typically 25 to 35% too narrow, by our tests.", "With spin–orbit coupling a gap in r²SCAN+rVV10 is usually too narrow, so it needn't be nearer the real one than the gap without."], "caution": "Some of these results are doubtful; see the notes after them.", "structure": {"cell": {"a": 12.955, "b": 3.917, "c": 7.636, "beta": 104.92}, "sites": [["Rb", "2a", 0, 0, 0], ["Ta", "2b", 0, 0.4613, 0.5], ["O", "2b", 0, 0.9956, 0.5], ["Br", "4c", 0.1468, 0.5036, 0.3358], ["Cl", "4c", 0.1325, 0.5025, 0.7836]], "relaxed_in": "r²SCAN+rVV10", "starting_structure": "a calculated one from the Open Quantum Materials Database"}, "values": {"refractive_index_at_long_wavelengths": 1.96, "electronic_permittivity": 3.86, "refractive_index_at_589_nm": 2.05, "refractive_index_at_589_nm_by_polarisation": {"along b": 1.97, "at 39° from c": 2.0, "at 24° from a": 2.17}, "birefringence_at_long_wavelengths": 0.151, "birefringence_at_589_nm": 0.2, "abbe_number": 14, "onset_of_direct_absorption_at_1_per_μm_eV": 3.57, "onset_above_band_gap_eV": 0.18, "onset_of_direct_absorption_at_10_per_μm_eV": 3.76, "direct_absorption_at_589_nm_per_μm": 0, "efficiency_of_an_ideal_solar_cell_0.5_μm_thick_by_direct_absorption_percent": 1.1}, "ground_state": {"method": "r²SCAN+rVV10", "program": "dft", "energy_above_hull_meV_per_atom": 23, "magnetic_order": "none"}, "notes_on_the_results": {"notes": ["Every transition is moved up by 0.78 eV, which makes the least direct gap 3.38 eV, as in HSE06. That is also its band gap.", "The transition across r²SCAN+rVV10's least direct gap, at Γ, is weak: its Kane energy 2|p|²/m is 0.02 eV, as a mean over polarisations. The first transition at that point whose mean Kane energy is 1 eV or more lies 1.49 eV higher.", "Some polarisation reaches 1 per μm at 3.51 eV, and at 3.74 eV all of them do, a spread of 0.23 eV. The first polarisation lies at 12° from a and the last at 28° from c, 89° apart.", "Up to 10 eV, the mean ε₂, smoothed by 0.1 eV, has 5 peaks, of which the lowest in energy and the most prominent are 3.5 at 4.0 eV, 3.9 at 4.5 eV, 3.5 at 5.2 eV and 4.1 at 7.4 eV.", "Spin–orbit coupling, which is left out, narrows the least direct gap by 0.15 eV, and may move the onsets by as much."]}, "run_times": {"this_property": ["HSE06 single point with band energies (7 atoms, 60 k-points, bands at 4 k-points): 24 s on 16 vCPUs (Intel Xeon).", "r²SCAN+rVV10 single point with independent-particle optics (7 atoms, 108 k-points, 68 bands, k·p interpolation between the k-points): 56 s on 4 vCPUs (Intel Xeon).", "r²SCAN+rVV10 single point with independent-particle optics (7 atoms, 108 k-points, 1 k-point for the optics, 21 empty bands): 42 s on 4 vCPUs (Intel Xeon).", "Together these used 13 vCPU-minutes."]}}